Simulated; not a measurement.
{"formula": "InAlSeS2", "space_group": "Cmc2_1", "property": "infrared spectrum", "method": {"name": "r²SCAN+rVV10, from the harmonic vibrations at Γ and the Born charges, with the response to a field in r²SCAN", "program": "dft", "known_error": "In our tests of r²SCAN on 200 measured infrared and Raman lines of 41 crystals, half of the frequencies were within 1.6% and nine in ten within 7%, soft ones worst, but no intensity was compared with a measurement."}, "notes": ["By symmetry, the optical modes are 5A2, seen in Raman spectra alone; and 9A1 + 4B1 + 9B2, seen in both Raman and infrared spectra.", "Only a few kinds of bond are examined in naming a mode's motion, so it may also stretch others.", "The lines are at their harmonic, transverse frequencies. Stability away from Γ wasn't calculated. Intensities are areas, averaged over directions and for a mole of the formula as it's written. A relative one has the largest as 100, and is null where symmetry forbids the line. Brackets give the direction of the field that is absorbed. Only the main shares of the kinetic energy are given.", "The remaining notes are on the crystal's structure and ground state.", "The gap in r²SCAN+rVV10 is typically 20 to 30% too narrow, by our tests."], "values": {"infrared_active_lines": 22, "strongest_line_cm-1": 472, "its_intensity_km_per_mol": 572, "total_intensity_km_per_mol": 1985, "highest_polar_longitudinal_frequency_cm-1": 517, "lines": [{"frequency_cm-1": 42, "symmetry": "A2", "relative_intensity": null, "raman_active": true, "kinetic_energy": "In 56%, Se 21%, S 16%"}, {"frequency_cm-1": 58, "symmetry": "B2 (∥ b)", "relative_intensity": 0, "raman_active": true, "kinetic_energy": "Se 37%, In 32%, S 18%"}, {"frequency_cm-1": 79, "symmetry": "A1 (∥ c)", "relative_intensity": 0, "raman_active": true, "kinetic_energy": "Se 49%, Al 20%, S 17%"}, {"frequency_cm-1": 89, "symmetry": "A2", "relative_intensity": null, "raman_active": true, "kinetic_energy": "Se 54%, In 28%, Al 17%"}, {"frequency_cm-1": 96, "symmetry": "B1 (∥ a)", "relative_intensity": 3, "raman_active": true, "kinetic_energy": "Se 45%, In 38%"}, {"frequency_cm-1": 96, "symmetry": "A1 (∥ c)", "relative_intensity": 0, "raman_active": true, "kinetic_energy": "In 62%, Se 31%"}, {"frequency_cm-1": 106, "symmetry": "B2 (∥ b)", "relative_intensity": 0, "raman_active": true, "kinetic_energy": "Se 40%, In 36%, Al 15%"}, {"frequency_cm-1": 128, "symmetry": "A1 (∥ c)", "relative_intensity": 19, "raman_active": true, "kinetic_energy": "In 42%, S 32%, Se 15%"}, {"frequency_cm-1": 136, "symmetry": "A1 (∥ c)", "relative_intensity": 0, "raman_active": true, "kinetic_energy": "S 47%, Se 40%"}, {"frequency_cm-1": 152, "symmetry": "B2 (∥ b)", "relative_intensity": 4, "raman_active": true, "kinetic_energy": "Se 51%, In 48%"}, {"frequency_cm-1": 161, "symmetry": "B2 (∥ b)", "relative_intensity": 3, "raman_active": true, "kinetic_energy": "S 62%, In 18%"}, {"frequency_cm-1": 162, "symmetry": "B1 (∥ a)", "relative_intensity": 19, "raman_active": true, "kinetic_energy": "S 92%"}, {"frequency_cm-1": 175, "symmetry": "A2", "relative_intensity": null, "raman_active": true, "kinetic_energy": "S 99%"}, {"frequency_cm-1": 218, "symmetry": "A1 (∥ c)", "relative_intensity": 24, "raman_active": true, "kinetic_energy": "S 80%, In 19%"}, {"frequency_cm-1": 239, "symmetry": "B2 (∥ b)", "relative_intensity": 6, "raman_active": true, "kinetic_energy": "S 68%, In 17%"}, {"frequency_cm-1": 255, "symmetry": "A1 (∥ c)", "relative_intensity": 11, "raman_active": true, "kinetic_energy": "S 57%, Se 19%, Al 17%"}, {"frequency_cm-1": 258, "symmetry": "B1 (∥ a)", "relative_intensity": 39, "raman_active": true, "kinetic_energy": "S 82%, In 16%"}, {"frequency_cm-1": 260, "symmetry": "A2", "relative_intensity": null, "raman_active": true, "kinetic_energy": "S 82%, In 16%"}, {"frequency_cm-1": 280, "symmetry": "B2 (∥ b)", "relative_intensity": 4, "raman_active": true, "kinetic_energy": "S 69%, Al 15%"}, {"frequency_cm-1": 302, "symmetry": "A1 (∥ c)", "relative_intensity": 0, "raman_active": true, "kinetic_energy": "S 57%, Al 24%"}, {"frequency_cm-1": 310, "symmetry": "B2 (∥ b)", "relative_intensity": 0, "raman_active": true, "kinetic_energy": "S 70%, Al 17%"}, {"frequency_cm-1": 325, "symmetry": "B1 (∥ a)", "relative_intensity": 64, "raman_active": true, "kinetic_energy": "Al 76%, Se 23%"}, {"frequency_cm-1": 325, "symmetry": "A2", "relative_intensity": null, "raman_active": true, "kinetic_energy": "Al 76%, Se 23%"}, {"frequency_cm-1": 400, "symmetry": "B2 (∥ b)", "relative_intensity": 41, "raman_active": true, "kinetic_energy": "Al 52%, S 43%", "motion": "stretches Al–S"}, {"frequency_cm-1": 417, "symmetry": "A1 (∥ c)", "relative_intensity": 5, "raman_active": true, "kinetic_energy": "Al 53%, S 43%", "motion": "stretches Al–S"}, {"frequency_cm-1": 472, "symmetry": "A1 (∥ c)", "relative_intensity": 100, "raman_active": true, "kinetic_energy": "Al 60%, S 39%", "motion": "stretches Al–S"}, {"frequency_cm-1": 481, "symmetry": "B2 (∥ b)", "relative_intensity": 2, "raman_active": true, "kinetic_energy": "Al 62%, S 37%", "motion": "stretches Al–S"}]}, "structure": {"cell": {"a": 3.845, "b": 19.583, "c": 6.201}, "sites": [["In", "4a", 0, 0.1683, 0], ["Al", "4a", 0, 0.3818, 0.0573], ["Se", "4a", 0, 0.0615, 0.7065], ["S", "4a", 0, 0.2799, 0.2392], ["S", "4a", 0, 0.3895, 0.7003]], "relaxed_in": "r²SCAN+rVV10", "starting_structure": "a calculated one, made by putting other elements into a structure from the Materials Project or the Crystallography Open Database and relaxing it with the learned potential PET-OMat"}, "ground_state": {"method": "r²SCAN+rVV10", "program": "dft", "energy_above_hull_meV_per_atom": 29, "magnetic_order": "none"}, "notes_on_the_results": {"notes": ["The Born charges, as means over directions and each element's atoms, are 3.44 for In, 2.41 for Al, −1.64 for Se and −2.11 for S. A line's dipole needn't follow from the mean Born charges, since their principal values run from 2.61 to 3.87 for In, from 1.45 to 3.14 for Al, from −2.35 to −0.87 for Se and from −3.00 to −1.05 for S."]}, "run_times": {"this_property": ["r²SCAN+rVV10 finite-difference Γ-point phonons with their ground state (10 atoms, 60 k-points): 47 s on 16 vCPUs (AMD EPYC).", "r²SCAN DFPT permittivity and Born charges with their ground state (10 atoms, 60 k-points, further k-points of its own for the field's response): 23 s on 16 vCPUs (AMD EPYC).", "Together these used 19 vCPU-minutes."]}}